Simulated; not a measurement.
{"formula": "LaInO3", "space_group": "P6_3/mmc", "property": "lattice thermal conductivity", "of": {"temperature_K": 300}, "method": {"name": "harmonic phonons by finite displacements in r²SCAN", "program": "Our DFT code for the forces and phonopy 4.13 for the interpolation, with our own scripts for the force constants and sums", "known_error": "In our tests of r²SCAN, 11 of 136 crystals with a measured structure had an imaginary mode, and in 7 crystals whose lowest mode was at 20i to 73i cm⁻¹, VASP's lay within 9 cm⁻¹ of it."}, "notes": ["Wavevectors q are in the reciprocal axes of the conventional cell.", "The remaining notes are on the crystal's structure and ground state.", "The gap in r²SCAN is typically 20 to 30% too narrow, by our tests."], "caution": "Some of these results are doubtful; see the notes after them.", "structure": {"cell": {"a": 3.837, "c": 12.318}, "sites": [["La", "2a", 0, 0, 0], ["In", "2c", "1/3", "2/3", 0.25], ["O", "2b", 0, 0, 0.25], ["O", "4f", "1/3", "2/3", 0.0818]], "relaxed_in": "r²SCAN", "starting_structure": "a calculated one from the Alexandria database"}, "values": {"conductivity_W_per_m_K": null}, "ground_state": {"method": "r²SCAN", "program": "our DFT code", "energy_above_hull_meV_per_atom": 30, "magnetic_order": "none"}, "notes_on_the_results": {"notes": ["No conductivity was calculated, since the Boltzmann equation needs every phonon to be real.", "There are imaginary modes at 2 of the 8 wavevectors that were calculated. The lowest calculated mode is 62i cm⁻¹ at q = (1/4, 1/4, 0). It has 72% of its kinetic energy on La and 27% on O, and moves the atoms mostly along c. O moves furthest. So the crystal would distort at 0 K, unless zero-point motion prevents it. Heat can make such a structure stable, which harmonic phonons can't show.", "The remaining notes are on the crystal's structure and ground state.", "The crystal lies 30 meV per atom above another structure of this formula, a measured one (COD 2013696) in space group Pnma."]}, "run_times": {"this_property": ["Our DFT code, r²SCAN single point, 9 runs (10 atoms, 192 k-points): 12 to 30 s each on 4 vCPUs (AMD EPYC), summing to 4.1 min.", "Our DFT code, r²SCAN single point, 33 runs: from 14 s (20 atoms, 96 k-points) to 40 s (40 atoms, 48 k-points) on 16 vCPUs (AMD EPYC), summing to 14 min.", "Our DFT code, r²SCAN DFPT permittivity and Born charges with their ground state (10 atoms, 147 k-points, further k-points of its own for the field's response): 10 s on 16 vCPUs (AMD EPYC).", "phonopy, phonon spectrum and thermal properties from given force constants (10 atoms): 2 s on 4 vCPUs (AMD EPYC).", "phonopy, phonon density of states from given force constants (10 atoms): 2 s on 4 vCPUs (AMD EPYC).", "Together these used 4.0 vCPU-hours."]}}